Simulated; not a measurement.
{"formula": "TiGeMoO6", "space_group": "P-31c", "property": "band gap and magnetic moments under pressure", "method": {"name": "r²SCAN+U (U = 1.4 eV on Ti and 2.7 eV on Mo), from cells of slightly less and more volume with the shape and atoms relaxed, at 0 K", "program": "dft", "known_error": "In our tests of r²SCAN on nine mostly stiff crystals without moments, the gap's dE/d ln V was on average 1.0 eV from the measured one and its dE/dP 7 meV per GPa, though a soft crystal's error per GPa can be many times that, and those tests say nothing of a magnet's slopes."}, "notes": ["The remaining notes are on the crystal's structure and ground state.", "The gap in r²SCAN+U may be too narrow, but a U on Mo or W can also open a gap in a crystal that is really a metal.", "r²SCAN+U can choose the wrong magnetic order, or give one to a crystal that really has none."], "caution": "Some of these results are doubtful; see the notes after them.", "structure": {"cell": {"a": 4.93, "c": 8.86}, "sites": [["Ti", "2c", "1/3", "2/3", 0.25], ["Ge", "2d", "2/3", "1/3", 0.25], ["Mo", "2b", 0, 0, 0], ["O", "12i", 0.01, 0.3471, 0.6334]], "relaxed_in": "r²SCAN+U (U = 1.4 eV on Ti and 2.7 eV on Mo)", "starting_structure": "a calculated one from the Alexandria database"}, "values": {"gap_slope_with_pressure_meV_per_GPa": -1.2, "gap_slope_with_log_volume_eV": 0.27, "least_direct_gap_slope_with_log_volume_eV": 0.27, "log_moment_slope_with_log_volume": 0.44, "hydrostatic_bulk_modulus_GPa": 235}, "ground_state": {"method": "r²SCAN+U", "program": "dft", "energy_above_hull_meV_per_atom": 80, "band_gap_eV": 1.35, "magnetic_order": "antiferromagnetic"}, "notes_on_the_results": {"notes": ["With 2% less and more volume (steps of 0.02 in ln V), and the shape and atoms relaxed, in the same magnetic order, the pressure changes by +4.89 and −4.50 GPa, which is a bulk modulus of 235 GPa. Each 1% of volume changes a by 0.26% and c by 0.49%.", "The r²SCAN+U gap changes by −8 meV when squeezed and by +3 meV when stretched, so dE/d ln V is 0.27 eV and dE/dP is −1.2 meV per GPa. The two sides differ, so that slope is rough.", "The gap stays direct, so the least direct gap has nearly the same slope.", "The integral of the spin density's size, which is 0.23 μB per atom, changes by −0.83% when squeezed and by +0.93% when stretched, so d ln m/d ln V is 0.44.", "A slope of under 1 eV in the volume is within the method's error, so even its sign is unsure."]}, "run_times": {"this_property": ["r²SCAN+U relaxation in a fixed cell, 9 runs (36 atoms, 108 k-points, spin-polarised): from 66 s (2 steps) to 2.7 min (6 steps) on 16 vCPUs (AMD EPYC), summing to 16 min.", "r²SCAN+U single point with band energies, 3 runs (36 atoms, 108 k-points, bands at 56 k-points, spin-polarised): 48 to 57 s each on 16 vCPUs (AMD EPYC), summing to 2.7 min.", "Together these used 5.0 vCPU-hours."]}}